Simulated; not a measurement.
{"formula": "YbPtIn", "space_group": "P-62m", "property": "orbital make-up of the electronic states", "method": {"name": "r²SCAN, with Löwdin's projections of the states", "program": "our DFT code", "known_error": "In our tests on 61 crystals, our DFT code and VASP agreed within 0.05 eV on a centre and 1 point on a share nine times in ten, but another choice of orbitals often changes a share by 10 to 60% of itself, and typically moves a centre by 0.1 eV, or by 0.3 for an early metal's d and 0.7 for a metal's p."}, "notes": ["Our DFT code projects the states on free atoms' orbitals, made orthogonal by Löwdin's method, and our own script averages over energy, so counts and shares are approximate.", "A shell's centre is the mean energy of the middle 80% of its filled states, over all its element's atoms, and its marks are the means around their 10% and 90% points. Its count includes its share of the bonds, so a formally empty shell has one too.", "Energies are from the Fermi level, and states are counted down to −12 eV, or −17 for Yb 5d, In 5s and In 5p. A shell may have gaps between its marks, so its centre is a mean and needn't be a level. Weight in a distant band can pull a mark far out, and the centre too.", "Densities of states are of both spins, and are converged to about 5%, except beside narrow peaks and in dips. Those at the Fermi level are averaged over about 0.1 eV, so beside a steep edge they take in its tail.", "The rest of the states lies in shells that aren't named, such as most elements' outer s, or in no orbital, as between the atoms. Most metals' empty p shells aren't projected on, so their neighbours' counts and shares take in part of that weight.", "The d shell of Yb is wide enough to take in part of the neighbours' states, so its weight in the filled states and at the Fermi level can be too high.", "The remaining notes are on the crystal's structure and ground state.", "r²SCAN binds trivalent Yb too weakly, by about 0.6 eV for each Yb atom beyond its usual error, and divalent YbCl₂ by 0.4, in our tests against measurement. It also puts Yb's filled 4f levels too high, which narrows the gap of a compound of divalent Yb or closes it."], "caution": "The crystal's structure or ground state is in some doubt; see the notes after the results.", "values": {"filled_shells": {"Yb 5d": {"electrons_per_atom": 1.8, "centre_eV": -3.39, "lower_mark_eV": -6.9, "upper_mark_eV": -0.5}, "Yb 4f": {"electrons_per_atom": 13.7, "centre_eV": -0.35, "lower_mark_eV": -0.5, "upper_mark_eV": -0.3}, "Pt 5d": {"electrons_per_atom": 9.0, "centre_eV": -3.36, "lower_mark_eV": -4.3, "upper_mark_eV": -2.3}, "In 5s": {"electrons_per_atom": 1.0, "centre_eV": -5.97, "lower_mark_eV": -8.3, "upper_mark_eV": -1.6}, "In 5p": {"electrons_per_atom": 2.0, "centre_eV": -2.98, "lower_mark_eV": -6.1, "upper_mark_eV": -0.5}}, "states_at_the_fermi_level_per_eV_per_atom": 0.88, "mean_states_per_eV_per_atom_in_ranges_from_the_fermi_level": {"−1.5 to 0 eV": 3.4, "−0.3 to 0 eV": 3.37, "0 to 0.3 eV": 0.67, "0 to 1.5 eV": 0.51}, "shares_at_the_fermi_level_percent": {"Yb 4f": 43, "In 5p": 22, "Yb 5d": 18, "Pt 5d": 9, "In 5s": 2, "the rest": 6}, "states_at_the_fermi_level_per_eV_per_atom_of_its_element": {"Yb 5d": 0.47, "Yb 4f": 1.14, "Pt 5d": 0.24, "In 5s": 0.045, "In 5p": 0.59}}, "structure": {"cell": {"a": 7.514, "c": 3.981}, "sites": [["Yb", "3f", 0.4061, 0, 0], ["Pt", "1a", 0, 0, 0], ["Pt", "2d", "1/3", "2/3", 0.5], ["In", "3g", 0.7412, 0, 0.5]], "relaxed_in": "r²SCAN", "starting_structure": "a calculated one from the Materials Project"}, "ground_state": {"method": "r²SCAN", "program": "our DFT code", "energy_above_hull_meV_per_atom": 0, "magnetic_order": "none"}, "notes_on_the_results": {"notes": ["Within 1.5 eV of the Fermi level the density of states, per eV and atom and averaged over about 0.1 eV, is highest (19.88) at −0.35 eV. It stays above half of that from −0.47 to −0.23 eV. Within 1.5 eV of the Fermi level it is lowest (0.24) at the upper end of that range.", "These states are calculated without spin–orbit coupling, which would split In 5p, Pt 5d and Yb 4f.", "The remaining notes are on the crystal's structure and ground state.", "Spin–orbit coupling takes the ground state's density of states at the Fermi level from 0.88 to 1.66 per eV per atom. So large a change may come from a sharp peak, and is then unreliable."]}, "run_times": {"this_property": ["Our DFT code, r²SCAN single point with density of states (9 atoms, 324 k-points, 1,700-point k-mesh for the density of states): 1.8 min on 16 vCPUs (Intel Xeon)."]}}